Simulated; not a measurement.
{"formula": "ZrSnSe3", "space_group": "C2/m", "property": "effective masses", "method": {"name": "r²SCAN+rVV10 without spin–orbit coupling or phonons, as the bare bands' conductivity masses, averaged over each edge's carriers at 300 K", "program": "The DFT code and BoltzTraP2 26.3.1", "known_error": "In our tests against HSE06 with spin–orbit coupling, r²SCAN's mean masses were 8% off for the electrons of 12 semiconductors and 13% off for the holes of nine, which were mostly too light."}, "notes": ["A carrier's mass is the harmonic mean over directions.", "The distance to the next band is the least at one k-point, among the states within 0.1 eV of the edge.", "Spin–orbit coupling on its heavy atoms can change the masses markedly.", "Coordinates of k are in the reciprocal axes of the conventional cell."], "caution": "The crystal's structure or ground state is in some doubt; see the notes after the results.", "structure": {"cell": {"a": 17.566, "b": 3.862, "c": 10.087, "beta": 122.13}, "sites": [["Zr", "4i", 0.1663, 0, 0.3127], ["Sn", "4i", 0.3691, 0, 0.1746], ["Se", "4i", 0.1737, 0, 0.0424], ["Se", "4i", 0.2036, 0, 0.6033], ["Se", "4i", 0.4517, 0, 0.7917]], "relaxed_in": "r²SCAN+rVV10", "starting_structure": "a calculated one from the Alexandria database"}, "values": {"electron_mass_mₑ": 0.57, "electron_masses_by_direction_mₑ": {"along b": 0.36, "normal to the bc plane": 0.58, "along c": 1.3}, "electron_density_of_states_mass_mₑ": 1.4, "effective_density_of_conduction_states_at_300_K_per_cm3": 4.3e+19, "conduction_bottom_at": "near k = (0.61, 0, −0.5)", "distance_to_the_next_conduction_band_eV": 0.3, "hole_mass_mₑ": 0.78, "hole_masses_by_direction_mₑ": {"at 15° from a": 0.47, "at 15° from the normal to the ab plane": 0.88, "along b": 1.7}, "hole_density_of_states_mass_mₑ": 2.6, "effective_density_of_valence_states_at_300_K_per_cm3": 1e+20, "valence_top_at": "near k = (0.52, 0, −0.15)", "distance_to_the_next_valence_band_eV": 0.17}, "ground_state": {"method": "r²SCAN+rVV10", "program": "dft", "energy_above_hull_meV_per_atom": 84, "magnetic_order": "none"}, "notes_on_the_results": {"notes": ["The remaining notes are on the crystal's structure and ground state.", "The crystal lies 84 meV per atom above another structure of this formula, one built by analogy with a form of ZrSnS₃, in space group Pnma.", "At its size, the gap in r²SCAN+rVV10 is typically 20 to 40% too narrow, by our tests, and can be under half the real one."]}, "run_times": {"this_property": ["r²SCAN+rVV10 single point with band energies, 6 runs (10 atoms, 81 k-points): from 8 s (bands at 135 k-points) to 18 s (bands at 320 k-points) on 16 vCPUs (AMD EPYC), summing to 81 s.", "r²SCAN+rVV10 single point with band energies (10 atoms, 81 k-points, bands at 2 k-points): 14 s on 4 vCPUs (AMD EPYC).", "BoltzTraP2, band interpolation and Boltzmann transport (10 atoms, 5 bands, 678 irreducible k-points): 24 s on 4 vCPUs (AMD EPYC).", "Together these used 24 vCPU-minutes."]}}